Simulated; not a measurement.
{"formula": "CuRhSiS4", "space_group": "Imma", "property": "refractive index and optical absorption", "method": {"name": "r²SCAN by independent particles, moved to HSE06's gap, without excitons, local fields, phonons or spin–orbit coupling", "program": "dft", "known_error": "In our tests on 54 crystals with direct gaps over 1.2 eV, it missed the refractive index measured below the gap by 3% on average, while Abbe numbers were about a quarter too high, and absorption near the edge was often only half the measured."}, "notes": ["The onsets share the error of HSE06's gap. In our tests on 13 compounds of Ru, Rh or Os without moments, to which it gave under 2.3 eV, HSE06's gap was always wider than the measured one, by 0.35 eV on average.", "The remaining notes are on the crystal's structure and ground state.", "r²SCAN puts Cu's and Ag's filled d levels too high, so such a compound's gap is typically 0.6 to 1.1 eV too narrow, and can close."], "caution": "Some of these results are doubtful; see the notes after them.", "structure": {"cell": {"a": 6.84, "b": 6.992, "c": 9.653}, "sites": [["Cu", "4e", 0, 0.25, 0.6198], ["Rh", "4a", 0, 0, 0], ["Si", "4c", 0.25, 0.25, 0.25], ["S", "8h", 0, 0.0198, 0.2444], ["S", "8i", 0.2308, 0.25, 0.0146]], "relaxed_in": "r²SCAN", "starting_structure": "a guess, made by putting other elements into another crystal's structure, and relaxing or resizing it with learned potentials"}, "values": {"refractive_index_at_long_wavelengths": 3.19, "electronic_permittivity": 10.2, "refractive_index_at_589_nm": 3.84, "refractive_index_at_589_nm_by_polarisation": {"along a": 4.01, "along b": 3.86, "along c": 3.65}, "birefringence_at_long_wavelengths": 0.095, "birefringence_at_589_nm": 0.366, "abbe_number": null, "onset_of_direct_absorption_at_1_per_μm_eV": 1.89, "onset_above_band_gap_eV": 0.08, "onset_of_direct_absorption_at_10_per_μm_eV": 2.37, "direct_absorption_at_589_nm_per_μm": 5.5, "efficiency_of_an_ideal_solar_cell_0.5_μm_thick_by_direct_absorption_percent": 24.5}, "ground_state": {"method": "r²SCAN", "program": "dft", "energy_above_hull_meV_per_atom": 0, "magnetic_order": "none"}, "notes_on_the_results": {"notes": ["Every transition is moved up by 0.58 eV, which makes the least direct gap 1.80 eV, as in HSE06. That is also its band gap.", "The transition across r²SCAN's least direct gap, at Γ, is weak: its Kane energy 2|p|²/m is 0.49 eV, as a mean over polarisations (0.00 along a, 0.00 along b and 1.5 along c). The first transition at that point whose mean Kane energy is 1 eV or more lies 0.59 eV higher.", "Some polarisation reaches 1 per μm at 1.84 eV, and at 2.13 eV all of them do, a spread of 0.29 eV. By axis, it is first reached at 1.88 eV along a, 2.13 eV along b and 1.84 eV along c.", "Up to 9 eV, the mean ε₂, smoothed, has peaks of 11 at 3.4 eV and 9.6 at 5.3 eV.", "Light of 589 nm lies above the direct gap, so the index there is the real part of a complex one, which we haven't tested and which can change fast with the wavelength. The mean index rises by 0.3330 from 656 to 486 nm, for an Abbe number of 8.5, which doesn't count, since the crystal absorbs at or near those wavelengths.", "Sunlight (AM1.5G) offers 19.5 mA/cm² above the band gap of 1.80 eV, of which a film 500 nm thick on a mirror, with no reflection at its front, absorbs 17.7. With only the radiative loss of a perfect absorber with that gap, a film's efficiency would be 24.5%."]}, "run_times": {"this_property": ["HSE06 single point with band energies (14 atoms, 4×4×4 k-mesh, bands at 1 k-point): 34 s on 16 vCPUs (AMD EPYC).", "r²SCAN single point with independent-particle optics, 2 runs (14 atoms, 4×4×4 k-mesh): 23 s (1 k-point for the optics, 30 empty bands) and 5.0 min (58 empty bands) on 4 vCPUs (AMD EPYC).", "Together these used 31 vCPU-minutes."]}}